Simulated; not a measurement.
{"material": "amorphous Ge₁₅Te₈₅", "family": "infrared chalcogenide glasses", "design": {"base": "Te", "second": "Ge", "second_percent": 15, "third": null, "third_percent": 0, "fourth": null, "fourth_percent": 0}, "nominal_atomic_percent": {"Ge": 15.0, "Te": 85.0}, "method": "One cell of this glass, which learned potentials quenched from the melt and DFT then relaxed. One cell's values scatter about the glass's. The melts were cooled under a load, which was chosen to bring six trial glasses near their measured densities. So fast a quench leaves more disorder than a real glass has, and the composition may really crystallise or unmix. The cells were relaxed in r²SCAN+rVV10 at one k-point, without spin, first by VASP and then more tightly by our DFT code, which moved this cell's atoms by up to 0.94 Å. The density, the neighbours, the spectrum and HSE06's levels are our DFT code's, of the cells as it left them. The moduli, the formation energy and any dielectric constant are VASP's, of the cells as VASP had left them. A cell counts as relaxed if no force is over 0.15 eV/Å. A learned potential proposes how the ions follow a strain or a field, and directions in which it slides are pinned. That can leave one cell's modulus a fifth too high. The moduli are Voigt's averages, an upper bound. Neighbours are counted within 0.4 Å of the sum of their covalent radii but not across four-membered rings, and their means are over the atoms. The mean bond length averages each kind of bond's median. The formation energy is from the elements' crystals and molecules, whose runs had their own cutoff and k-meshes, with no correction. The electrons' responses are plain r²SCAN's. The spectrum is our DFT code's, of independent electrons on a 2×2×2 mesh, with the empty bands raised by HSE06's shift. Tauc's line is fitted where α is 100,000 to 400,000 per cm. The index is at 1550 nm, from that spectrum alone. The index leaves out the defects' absorption, below the Tauc gap or under 0.25 eV in r²SCAN. A nearly gapless cell's index can be a fifth from the others'. In plain r²SCAN this cell's gap is 0.27 eV at Γ, but 0.08 eV on the spectrum's mesh, so a gap at Γ overstates its band gap.", "check_against_measurements": {"summary": "Against measurements on chalcogenide films and glasses, this method's mean error, and its root-mean-square error in a change, were: density 3% low and 4% (32 cases, and 1 with no value); Young's modulus 14% low and 20% (32 cases); index 7% high and 11% (18 cases); dielectric constant κ 4% high and 24% (8 cases, and 2 with no value); Tauc gap 22% low and 29% (27 cases). Over amorphous materials of all sorts, they were 1% high and 2% for 50 bond lengths, and 1% high and 13% for 53 coordination numbers. Between like materials the Tauc gap did no better than predicting no change. There were too few cases to judge dielectric constant κ. No formation energy or thermal conductivity was compared. The check didn't have our DFT code's relaxation, spectra and levels, so the errors with those are untested.", "properties": {"density": {"bar": "met", "least_change_taken_as_resolved": "10%"}, "Young's modulus": {"bar": "missed, with an error in a change of 20%, against a bar of 13% and 44% for predicting no change", "least_change_taken_as_resolved": "22%"}, "refractive index": {"bar": "missed, with an error in a change of 11%, against a bar of 3.5% and 22% for predicting no change", "least_change_taken_as_resolved": "13%"}, "mean bond length": {"bar": "missed, with an error in a change of 2.7% among films, against a bar of 2% and 22% for predicting no change", "least_change_taken_as_resolved": "4%"}, "mean coordination number": {"bar": "missed, with an error in a change of 13% (15% among films), against a bar of 10% and 69% for predicting no change", "least_change_taken_as_resolved": "17%"}}, "failed": {"Tauc gap, between like materials": "an error in a change of 29%, against a bar of 9% and 24% for predicting no change"}}, "atoms_in_the_cell": {"Ge": 15, "Te": 85}, "density_g_per_cm3": 5.501, "youngs_modulus_gpa": null, "mean_coordination": 2.32, "mean_bond_length_angstrom": 2.719, "formation_energy_ev_per_atom": 0.089, "refractive_index": 4.179, "tauc_gap_ev": 0.652, "bulk_modulus_gpa": null, "shear_modulus_gpa": null, "hse06_gap_between_levels_at_gamma_ev": 0.432, "failures": ["It gave no response to a field. As VASP had left it, its gap in r²SCAN is under 0.25 eV, which is too narrow for a finite field."], "structure_from_the_learned_potential": {"cubic_cell_side_angstrom": 15.216, "positions_angstrom": {"Ge": [[2.649, 3.785, 13.113], [9.335, 8.103, 11.619], [7.514, 11.305, 12.062], [2.805, 10.591, 10.267], [5.963, 8.622, 3.387], [1.438, 10.591, 13.937], [7.605, 5.031, 10.135], [14.067, 5.488, 6.352], [9.846, 3.482, 3.8], [7.146, 12.124, 0.417], [2.392, 8.203, 1.646], [15.212, 13.392, 14.634], [2.65, 4.753, 1.997], [0.352, 5.995, 9.986], [5.745, 2.157, 9.758]], "Te": [[5.334, 12.609, 12.581], [1.182, 5.427, 7.556], [4.274, 8.096, 6.571], [14.75, 11.384, 4.962], [2.564, 1.39, 11.754], [14.482, 14.927, 9.53], [14.391, 3.812, 4.393], [10.358, 5.903, 4.441], [6.263, 9.791, 5.685], [8.256, 3.273, 1.665], [6.833, 8.746, 12.064], [6.363, 14.606, 0.322], [10.915, 10.156, 11.086], [9.151, 11.517, 14.084], [0.485, 15.082, 3.281], [11.487, 4.973, 1.222], [6.735, 5.599, 1.397], [9.794, 14.975, 5.217], [12.048, 2.818, 14.772], [10.004, 9.187, 6.27], [2.388, 1.258, 0.452], [10.138, 3.139, 12.654], [8.863, 14.562, 11.728], [8.138, 13.282, 6.792], [8.186, 5.434, 6.406], [14.448, 6.036, 13.587], [8.492, 2.602, 10.001], [2.725, 3.229, 4.526], [1.464, 6.789, 3.611], [8.058, 11.636, 2.792], [5.184, 2.245, 3.696], [11.327, 10.996, 4.713], [2.742, 5.53, 10.956], [14.069, 5.901, 2.09], [8.915, 11.67, 9.861], [2.339, 2.904, 9.343], [9.427, 6.747, 9.423], [12.625, 8.184, 13.734], [5.775, 4.874, 8.306], [1.865, 12.979, 10.781], [11.662, 1.589, 3.4], [5.153, 10.71, 14.764], [14.753, 8.515, 10.125], [0.501, 3.469, 0.907], [12.209, 0.923, 10.458], [14.538, 11.618, 12.803], [12.14, 4.859, 8.029], [14.782, 0.492, 13.575], [13.767, 13.214, 1.621], [14.504, 1.836, 6.512], [12.317, 8.668, 7.892], [13.93, 14.039, 5.38], [8.661, 2.636, 6.063], [10.247, 0.761, 1.104], [3.468, 6.518, 0.022], [5.512, 8.192, 9.181], [2.854, 9.031, 12.396], [4.637, 2.821, 0.896], [12.012, 9.306, 2.52], [6.728, 5.431, 12.58], [11.66, 13.166, 7.334], [5.216, 2.978, 12.444], [2.529, 12.744, 14.979], [10.195, 6.915, 13.791], [6.191, 14.574, 10.293], [3.666, 13.954, 8.904], [3.911, 10.055, 2.633], [0.278, 9.284, 0.631], [5.691, 13.876, 5.722], [2.767, 13.62, 3.733], [2.042, 12.073, 5.917], [11.692, 2.335, 7.063], [2.365, 1.23, 6.767], [13.668, 4.755, 11.286], [13.947, 8.029, 5.749], [7.963, 14.89, 2.753], [12.203, 14.796, 12.882], [13.539, 12.346, 9.159], [8.351, 1.174, 13.711], [11.871, 11.283, 0.664], [8.135, 8.906, 2.038], [5.378, 1.265, 6.697], [1.49, 9.322, 8.381], [5.095, 10.957, 9.093], [5.385, 6.111, 3.787]]}}, "structure_relaxed_by_dft": {"cubic_cell_side_angstrom": 15.33, "positions_angstrom": {"Ge": [[3.187, 3.545, 13.859], [9.425, 8.425, 11.676], [7.729, 11.804, 12.049], [2.803, 10.611, 10.079], [6.25, 8.652, 3.282], [1.653, 10.581, 13.782], [7.58, 5.333, 10.148], [14.002, 5.245, 6.649], [10.512, 3.986, 2.888], [7.277, 12.019, 0.386], [2.561, 8.314, 1.525], [0.067, 13.399, 14.356], [2.892, 4.69, 2.15], [0.153, 5.989, 10.225], [5.77, 2.579, 10.001]], "Te": [[5.413, 12.93, 12.419], [0.987, 5.138, 7.914], [4.332, 8.002, 6.486], [14.859, 11.35, 4.9], [2.831, 1.185, 12.498], [14.572, 15.035, 9.62], [14.364, 3.522, 4.72], [10.623, 6.009, 4.489], [6.0, 9.985, 5.502], [8.15, 3.227, 2.04], [6.952, 9.279, 12.016], [6.224, 14.405, 0.466], [11.053, 10.431, 11.122], [9.335, 11.896, 14.121], [0.944, 0.307, 3.15], [11.912, 5.224, 1.027], [6.625, 5.383, 1.23], [9.68, 14.932, 5.326], [12.335, 2.9, 14.909], [9.941, 9.045, 6.409], [1.907, 0.875, 0.657], [10.256, 3.216, 13.118], [8.783, 15.211, 11.979], [7.998, 13.179, 6.659], [8.545, 5.416, 6.277], [14.476, 6.344, 13.659], [8.499, 2.921, 10.233], [2.454, 3.361, 4.933], [1.654, 7.376, 3.76], [8.298, 11.552, 2.769], [5.254, 2.894, 4.922], [11.327, 10.805, 4.813], [2.471, 5.424, 11.38], [14.719, 6.288, 2.388], [9.11, 11.954, 9.831], [2.23, 2.856, 10.266], [9.411, 7.052, 9.475], [12.655, 8.474, 13.684], [5.637, 4.887, 8.51], [1.844, 13.004, 10.71], [11.716, 1.621, 3.323], [5.666, 10.08, 14.854], [14.82, 8.559, 10.232], [0.46, 3.949, 1.203], [12.116, 0.617, 10.469], [14.784, 11.482, 12.654], [11.957, 4.645, 8.234], [14.97, 0.419, 13.283], [13.886, 13.408, 1.194], [14.571, 1.613, 6.809], [12.276, 8.633, 7.969], [13.364, 13.614, 4.763], [8.801, 2.724, 5.987], [10.287, 0.038, 1.549], [3.625, 6.482, 0.054], [5.454, 8.321, 9.044], [3.055, 9.047, 12.205], [4.206, 2.524, 0.992], [12.357, 9.383, 2.579], [6.59, 5.944, 12.541], [11.879, 13.358, 7.178], [5.742, 3.31, 12.742], [2.6, 12.853, 14.771], [10.235, 7.158, 13.806], [6.085, 14.808, 10.485], [3.624, 14.154, 8.954], [4.351, 10.236, 2.083], [0.47, 9.323, 0.39], [5.61, 13.765, 5.355], [2.697, 13.473, 3.477], [1.874, 12.438, 5.862], [11.271, 2.171, 7.337], [2.06, 1.233, 6.833], [13.582, 4.809, 11.581], [13.887, 7.773, 5.908], [7.814, 14.799, 2.862], [12.3, 14.849, 13.044], [13.899, 12.454, 8.794], [8.423, 1.385, 14.195], [11.99, 11.434, 0.774], [8.505, 8.834, 2.086], [5.307, 0.857, 6.735], [1.33, 9.297, 8.352], [5.058, 11.088, 8.858], [5.504, 6.208, 3.701]]}}, "structure_as_vasp_had_left_it": {"cubic_cell_side_angstrom": 15.272, "positions_angstrom": {"Ge": [[2.943, 3.591, 13.624], [9.341, 8.372, 11.718], [7.591, 11.706, 12.086], [2.772, 10.587, 10.17], [6.149, 8.585, 3.387], [1.584, 10.562, 13.819], [7.596, 5.282, 10.008], [14.041, 5.421, 6.535], [10.415, 3.833, 3.121], [7.173, 12.042, 0.527], [2.44, 8.224, 1.542], [0.022, 13.386, 14.327], [2.842, 4.648, 2.057], [0.18, 5.944, 10.169], [5.764, 2.516, 9.842]], "Te": [[5.29, 12.881, 12.454], [1.07, 5.229, 7.823], [4.26, 8.045, 6.573], [15.106, 11.345, 4.497], [2.67, 1.198, 12.268], [14.423, 14.801, 9.504], [14.458, 3.722, 4.593], [10.676, 6.095, 4.371], [6.138, 9.873, 5.642], [8.181, 3.231, 1.747], [6.85, 9.167, 12.103], [6.123, 14.41, 0.613], [10.993, 10.377, 11.227], [9.2, 11.866, 14.167], [0.602, 0.065, 3.334], [11.822, 4.936, 1.085], [6.734, 5.533, 1.33], [9.768, 15.027, 5.317], [12.12, 2.523, 14.908], [10.075, 9.332, 6.311], [2.087, 0.927, 0.689], [10.144, 3.179, 12.965], [8.749, 14.971, 11.796], [8.198, 13.213, 6.842], [8.575, 5.617, 6.165], [14.349, 6.054, 13.655], [8.487, 2.842, 10.118], [2.644, 3.23, 4.77], [1.599, 7.102, 3.703], [8.214, 11.547, 2.893], [5.221, 2.216, 4.241], [11.525, 11.104, 4.78], [2.522, 5.335, 11.254], [14.49, 6.034, 2.222], [9.052, 11.873, 9.899], [2.188, 2.798, 9.952], [9.393, 7.093, 9.443], [12.601, 8.265, 13.797], [5.64, 4.834, 8.357], [1.754, 12.978, 10.733], [11.763, 1.509, 3.454], [5.538, 10.104, 14.991], [14.758, 8.498, 10.274], [0.479, 3.656, 1.093], [12.086, 0.714, 10.366], [14.662, 11.446, 12.66], [11.996, 4.806, 8.111], [14.923, 0.484, 13.283], [13.804, 13.398, 1.216], [14.562, 1.755, 6.67], [12.307, 8.75, 7.945], [14.111, 13.861, 5.076], [8.785, 2.913, 5.869], [10.088, 0.549, 1.4], [3.508, 6.434, 0.003], [5.386, 8.281, 9.148], [3.001, 8.999, 12.291], [4.317, 2.585, 0.799], [12.245, 9.407, 2.524], [6.547, 5.833, 12.4], [11.647, 13.151, 7.211], [5.541, 3.258, 12.574], [2.554, 12.846, 14.772], [10.133, 7.041, 13.82], [5.984, 14.756, 10.455], [3.517, 14.084, 8.924], [4.197, 10.157, 2.242], [0.367, 9.339, 0.485], [5.68, 13.594, 5.686], [2.872, 13.735, 3.489], [2.254, 12.111, 5.613], [11.286, 2.346, 7.156], [2.087, 1.242, 6.844], [13.528, 4.687, 11.435], [13.997, 7.976, 5.89], [7.838, 14.806, 2.97], [12.189, 14.91, 12.943], [13.536, 12.196, 8.977], [8.312, 1.327, 13.932], [11.894, 11.42, 0.702], [8.407, 8.825, 2.183], [5.396, 0.891, 6.685], [1.346, 9.271, 8.406], [5.013, 11.058, 8.931], [5.403, 6.13, 3.75]]}}, "notes_on_the_results": {"why_null": "Values of youngs_modulus_gpa, bulk_modulus_gpa and shear_modulus_gpa that aren't known to be sound are left out."}, "run_times": ["melt and quench on a learned NEP in LAMMPS, and an anneal on PET-MAD-S 1.6, 6 runs (100 atoms): 1,065 to 1,109 s each on 4 vCPUs (AMD EPYC).", "r²SCAN+rVV10 relaxation in our DFT code, 6 runs (100 atoms): 65 to 520 s each on 8 vCPUs (AMD EPYC, Intel Xeon).", "r²SCAN optical spectrum and HSE06 levels in our DFT code, 6 runs (100 atoms): 127 to 202 s each on 16 vCPUs (AMD EPYC, Intel Xeon)."]}